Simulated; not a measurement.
{"title": "The residual resistivity of WC (WC type) with vacancies on sites of W, 2.9 for each 100 of all its sites, which is 6% of its W sites", "composition, at.%": {"W": 48.5, "C": 51.5}, "the perfect crystal": "WC (WC type), P-6m2 (187)", "series": ["The residual resistivity of WC (WC type) with vacancies on sites of W", "The residual resistivity of WC (WC type) with defects, about 3 for each 100 of all the crystal's sites", "The residual resistivity of carbides with vacancies on sites of the other element, about 3 for each 100 of all the crystal's sites"], "method": "The Kubo–Greenwood formula, summed by our own script on the levels and velocities of plane-wave PAW DFT in VASP 6.6.1, in r²SCAN, PBEsol and LDA, all on structures that PBEsol relaxed at 520 eV on 2×2×2 k-points. Each method has one self-consistent run on each cell, on 8 other inequivalent k-points, at 400 eV, with a Gaussian smearing of 0.1 eV and the PBE PAW datasets C and W. The runs have no spin, and no moments were tried. A periodic cell conducts perfectly by itself, so each one's conductivity, as a mean over directions, was summed with an added scattering rate η of 0.1 to 0.5 eV (a Lorentzian's half width), and fitted to 1/(ρ + aη) + cη. The result is the cells' mean ρ, and the extrapolation is our own. The atoms are at rest, so it leaves out phonons, as well as grain boundaries, surfaces, spin–orbit coupling and localisation beyond the cell.", "structures found by": "Three supercells of different shapes each had 102 W and 102 C sites. In each, 6 random W atoms were taken out. Each cell was shaken and relaxed on the learned potential PET-MAD, and PBEsol then relaxed its atoms and its cell. The disorder is frozen in, and wasn't annealed. We didn't calculate whether the crystal would hold so much, or would hold it in this form, so a real film may instead have other defects, clusters or a second phase.", "our tests": "We compared about 680 of our results with about 3 defects for each 100 sites, in PBEsol, with the dilute limit by another method and program, which they needn't match exactly. In hosts with ample carriers, about 530 defects with no spin gave a median of 0.99 times that limit, with four fifths between 0.78 and 1.22 times, and all between 0.3 and 2.5. Another 70 weak scatterers, whose limit is under 5 µΩ·cm, gave 0.8 to 2.3 times, and 34 that were run with spin 0.2 to 1.9. In semimetals and other hosts with few carriers, 46 gave 0.1 to 3.3 times. That leaves out the cases that we call unresolved and ten whose guests lay in another place, and no larger amount was compared. The functionals share these errors, so their spread is no bound on them.", "lab check": "This method narrowly passed its lab check on crystals. r²SCAN (or PBEsol, for three with moments) was off by a factor of 1.32 on average, where our limit for passing is 1.35, against the measured residual resistivities of 21 crystals with 2 to 26% of vacancies or solutes. It gave 0.6 to 1.3 times the measured value, but 3.5 times for one nitride whose perfect crystal is unstable. It put in the right order all ten pairs that differ only in amount, and whose measured values differ by over 20%. None had interstitials or exchanged atoms, and none was of NiAl, TiN, Ru, Mo, Rh or Ir.", "results": {"r²SCAN": {"the residual resistivity, in µΩ·cm": 220, "the same from each cell alone, µΩ·cm": [223, 189, 250], "the same from η of 0.2 to 0.6 eV, µΩ·cm": 232, "the same for the perfect crystal, which should give zero, µΩ·cm": 1.4, "states at the Fermi level, per eV and atom": 0.22, "the perfect crystal's states there": 0.12}, "PBEsol": {"the residual resistivity, in µΩ·cm": 208, "the same from each cell alone, µΩ·cm": [207, 182, 235], "the same from η of 0.2 to 0.6 eV, µΩ·cm": 218, "the same for the perfect crystal, which should give zero, µΩ·cm": 1.1, "states at the Fermi level, per eV and atom": 0.24, "the perfect crystal's states there": 0.15}, "LDA": {"the residual resistivity, in µΩ·cm": 202, "the same from each cell alone, µΩ·cm": [199, 178, 230], "the same from η of 0.2 to 0.6 eV, µΩ·cm": 212, "the same for the perfect crystal, which should give zero, µΩ·cm": 0.9, "states at the Fermi level, per eV and atom": 0.25, "the perfect crystal's states there": 0.16}}, "the methods' range, as % of their mean": 9, "the resistivity over the number of defects for each 100 of all the sites, µΩ·cm": {"r²SCAN": 75, "PBEsol": 71, "LDA": 69}, "each element's rough share of the states at the Fermi level within the atoms' spheres, in r²SCAN, %": {"W": 83, "C": 17}, "the relaxed cells, in PBEsol": {"density, g/cm³": 15.0, "the perfect crystal's density, g/cm³": 15.8, "swelling over the perfect crystal with as many sites, % by volume (unsure by 0.5 points or more)": -0.7, "the largest principal strain of any cell against the perfect crystal, at equal volumes, % (unsure by up to 2 points)": 0.5, "rms move of the atoms from their sites, Å": 0.05, "shortest and typical distance from an atom of the first element to the nearest of the second, Å": {"W–W": [2.79, 2.81], "W–C": [2.09, 2.14], "C–C": [2.6, 2.76]}}, "the first cell": {"vectors, Å": [[8.7, -0.007, -8.417], [5.793, 10.043, 5.613], [7.25, -7.533, 8.411]], "atoms, Å": [["C", 15.86, -5.88, 1.47], ["C", 14.6, -3.44, -1.32], ["C", 4.35, -0.74, 4.16], ["C", 10.24, -5.91, 6.95], ["C", 2.98, 1.62, 1.43], ["C", 11.59, 1.68, -4.22], ["C", 8.7, -3.36, 4.23], ["C", 8.69, -3.26, 6.95], ["C", 17.4, -3.27, 1.43], ["C", 7.25, -0.84, 1.4], ["C", 7.25, -0.84, 4.22], ["C", 7.24, -0.85, 7.0], ["C", 12.96, -5.91, 4.13], ["C", 5.72, 1.63, -1.37], ["C", 5.8, 1.68, 1.37], ["C", 5.81, 1.67, 4.21], ["C", 14.5, 1.66, -1.42], ["C", 4.34, 4.19, 1.41], ["C", 4.35, 4.2, 4.21], ["C", 18.76, -0.88, 4.24], ["C", 11.61, -3.27, 1.4], ["C", 11.6, -3.37, 4.17], ["C", 11.59, -3.36, 6.99], ["C", 10.14, -0.84, -1.43], ["C", 10.15, -0.83, 1.41], ["C", 10.15, -0.84, 4.2], ["C", 10.15, -0.84, 7.03], ["C", 10.08, -0.88, 9.77], ["C", 8.8, 1.64, -4.29], ["C", 8.77, 1.64, -1.37], ["C", 8.68, 1.68, 1.38], ["C", 8.69, 1.68, 4.2], ["C", 8.69, 1.68, 7.01], ["C", 17.4, 1.66, 1.4], ["C", 7.24, 4.28, -1.36], ["C", 7.24, 4.17, 1.39], ["C", 7.24, 4.18, 4.21], ["C", 7.24, 4.2, 7.05], ["C", 13.12, -0.89, 9.77], ["C", 5.87, 6.64, 4.26], ["C", 14.49, 6.68, -1.4], ["C", 14.49, -3.37, 1.37], ["C", 14.49, -3.27, 4.18], ["C", 13.05, -0.78, -1.36], ["C", 13.05, -0.85, 1.38], ["C", 13.03, -0.85, 4.21], ["C", 13.03, -0.84, 7.02], ["C", 11.59, 1.67, -1.42], ["C", 11.6, 1.67, 1.41], ["C", 11.6, 1.67, 4.21], ["C", 11.59, 1.66, 7.03], ["C", 11.6, 1.75, 9.78], ["C", 20.29, 1.74, 4.27], ["C", 10.14, 4.17, -4.22], ["C", 10.14, 4.18, -1.42], ["C", 10.15, 4.19, 1.42], ["C", 10.15, 4.19, 4.21], ["C", 10.15, 4.18, 7.02], ["C", 10.14, 4.18, 9.87], ["C", 15.94, -0.85, 7.01], ["C", 8.69, 6.69, 1.41], ["C", 8.7, 6.7, 4.22], ["C", 8.7, 6.69, 7.04], ["C", 17.32, 6.63, 1.4], ["C", 7.24, 9.2, 4.21], ["C", 1.45, -0.83, 1.39], ["C", 15.94, -0.84, 1.41], ["C", 15.95, -0.84, 4.2], ["C", 14.49, 1.67, 1.41], ["C", 14.5, 1.67, 4.2], ["C", 14.49, 1.67, 7.01], ["C", 14.49, 1.66, 9.82], ["C", 13.05, 4.19, -1.38], ["C", 12.95, 4.13, 1.36], ["C", 12.97, 4.14, 4.26], ["C", 13.05, 4.19, 7.0], ["C", 13.07, 4.17, 9.85], ["C", 7.2, -5.89, 6.96], ["C", 11.6, 6.7, -1.43], ["C", 11.6, 6.69, 1.41], ["C", 11.6, 6.69, 4.2], ["C", 5.8, -3.34, 1.44], ["C", 5.87, -3.39, 4.17], ["C", 10.15, 9.19, 1.41], ["C", 4.35, -0.86, -1.4], ["C", 4.35, -0.85, 1.42], ["C", 17.39, 1.67, 4.2], ["C", 17.39, 1.67, 7.0], ["C", 16.02, 4.14, 1.38], ["C", 15.94, 4.13, 4.19], ["C", 15.85, 4.15, 7.03], ["C", 10.15, -5.86, 4.2], ["C", 14.49, 6.77, 1.36], ["C", 8.72, -3.25, -1.35], ["C", 8.71, -3.37, 1.36], ["C", 13.04, 9.19, -1.45], ["C", 7.25, -0.84, -4.2], ["C", 7.25, -0.84, -1.42], ["C", 18.92, 4.15, 4.14], ["C", 13.13, -5.88, 1.46], ["C", 11.55, -3.32, -1.41], ["C", 10.15, -0.85, -4.18], ["W", 15.95, -7.49, 0.0], ["W", 5.82, -5.01, 5.63], ["W", 4.36, -2.51, 2.92], ["W", 8.7, 10.03, 2.81], ["W", 2.9, 0.02, 0.0], ["W", 2.91, 0.0, 2.81], ["W", 8.71, -5.03, 2.8], ["W", 8.71, -5.03, 5.69], ["W", 7.25, -2.51, 0.0], ["W", 7.26, -2.52, 2.81], ["W", 7.22, -2.53, 5.61], ["W", 18.83, 2.5, 8.4], ["W", 5.8, 0.02, -2.81], ["W", 5.79, -0.01, -0.01], ["W", 5.81, 0.01, 2.8], ["W", 5.76, -0.01, 5.61], ["W", 4.31, 2.47, -0.02], ["W", 4.36, 2.51, 2.8], ["W", 18.84, -2.46, 2.79], ["W", 11.58, -5.03, 2.7], ["W", 11.64, -5.05, 5.58], ["W", 10.13, -2.53, -2.8], ["W", 10.16, -2.49, -0.02], ["W", 10.15, -2.51, 2.79], ["W", 10.14, -2.51, 5.6], ["W", 10.09, -2.53, 8.41], ["W", 8.7, 0.0, -5.62], ["W", 8.7, 0.04, -2.82], ["W", 8.7, 0.01, -0.01], ["W", 8.7, 0.0, 2.8], ["W", 8.7, 0.0, 5.61], ["W", 8.69, -0.01, 8.42], ["W", 7.24, 2.51, -0.11], ["W", 7.25, 2.51, 2.78], ["W", 7.24, 2.51, 5.61], ["W", 13.05, -2.51, 8.41], ["W", 5.8, 5.05, 2.81], ["W", 5.8, 5.02, 5.63], ["W", 14.51, -5.09, 0.03], ["W", 14.49, -5.02, 2.89], ["W", 13.01, -2.55, -0.11], ["W", 13.04, -2.51, 2.77], ["W", 13.07, -2.53, 5.6], ["W", 11.62, -0.01, -2.81], ["W", 11.6, 0.0, -0.01], ["W", 11.6, 0.0, 2.8], ["W", 11.59, -0.01, 5.63], ["W", 11.59, -0.01, 8.51], ["W", 10.16, 2.51, -5.71], ["W", 10.12, 2.49, -2.84], ["W", 10.15, 2.5, -0.01], ["W", 10.15, 2.51, 2.8], ["W", 10.14, 2.5, 5.62], ["W", 10.15, 2.51, 8.43], ["W", 15.91, -2.53, 5.6], ["W", 8.69, 5.02, 0.0], ["W", 8.69, 5.02, 2.81], ["W", 8.7, 5.02, 5.63], ["W", 8.7, 5.02, 8.47], ["W", 7.22, 7.5, 2.81], ["W", 7.26, 7.52, 5.62], ["W", 15.96, -2.53, 0.0], ["W", 15.94, -2.5, 2.8], ["W", 14.49, -0.01, 0.0], ["W", 14.49, 0.0, 2.8], ["W", 14.49, -0.01, 5.61], ["W", 14.5, -0.01, 8.41], ["W", 13.04, 2.5, -2.81], ["W", 13.04, 2.51, 0.0], ["W", 13.04, 2.54, 2.81], ["W", 13.04, 2.5, 5.62], ["W", 13.04, 2.51, 8.42], ["W", 13.01, 2.49, 11.23], ["W", 11.59, 5.02, -2.81], ["W", 11.59, 5.02, 0.0], ["W", 11.63, 5.0, 2.81], ["W", 11.6, 5.02, 5.62], ["W", 11.61, 5.02, 8.43], ["W", 10.15, 7.53, 0.0], ["W", 10.15, 7.52, 2.81], ["W", 10.14, 7.53, 5.64], ["W", 17.42, -0.02, 2.8], ["W", 17.38, -0.01, 5.6], ["W", 15.95, 2.5, 0.01], ["W", 15.96, 2.53, 2.81], ["W", 15.93, 2.53, 5.6], ["W", 15.93, 2.5, 8.41], ["W", 14.49, 5.01, 0.1], ["W", 14.52, 5.0, 5.51], ["W", 13.04, 7.53, -2.9], ["W", 13.05, 7.53, -0.02], ["W", 13.08, 7.52, 2.8], ["W", 18.88, 2.48, 2.81], ["W", 18.85, 2.56, 5.6], ["W", 17.36, 5.02, 2.92], ["W", 15.94, 7.53, 0.02]]}, "run_times": ["relaxations with the learned potential PET-MAD, and not DFT, 4 runs (198 to 204 atoms): 20 to 41 s each on 4 vCPUs (Intel Xeon).", "PBEsol relaxation, in VASP, 4 runs (198 to 204 atoms): 679 to 1,420 s each on 32 vCPUs (AMD EPYC, Intel Xeon).", "r²SCAN single point with optical matrix elements, in VASP, 6 runs (198 to 204 atoms): 1,079 to 1,937 s each on 32 vCPUs (AMD EPYC).", "PBEsol single point with optical matrix elements, in VASP, 6 runs (198 to 204 atoms): 678 to 1,366 s each on 32 vCPUs (AMD EPYC, Intel Xeon).", "LDA single point with optical matrix elements, in VASP, 6 runs (198 to 204 atoms): 912 to 1,649 s each on 32 vCPUs (AMD EPYC, Intel Xeon)."]}